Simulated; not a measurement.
{"formula": "CaGeO3", "space_group": "Pnma", "property": "band gap", "method": {"name": "HSE06, without phonons or spin–orbit coupling, but for the values that name the coupling", "program": "dft", "known_error": "In our tests on 31 oxides and halides of Zn, Cd, Ga, In, Ge, Sn or Sb, HSE06's gap was nearly always narrower than the measured one, by 0.55 eV on average."}, "notes": ["Coordinates of k are in the reciprocal axes of the conventional cell.", "The remaining notes are on the crystal's structure and ground state.", "A real form can lie above another if it is made at high pressure or temperature. DFT can also misrank two forms, as r²SCAN puts rutile above anatase, and hcp Co above bcc."], "structure": {"cell": {"a": 5.286, "b": 7.449, "c": 5.261}, "sites": [["Ca", "4c", 0.035, 0.25, 0.493], ["Ge", "4a", 0, 0, 0], ["O", "4c", 0.4882, 0.25, 0.5676], ["O", "8d", 0.2145, 0.5351, 0.7137]], "relaxed_in": "r²SCAN", "starting_structure": "a calculated one from the Materials Project"}, "values": {"band_gap_eV": 3.89, "gap_type": "indirect", "valence_top_at": "zone-boundary point k = (0.5, 0, 0.5)", "conduction_bottom_at": "Γ", "least_direct_gap_eV": 3.96, "least_direct_gap_at": "Γ", "band_gap_with_spin_orbit_eV": 3.89}, "ground_state": {"method": "r²SCAN", "program": "dft", "energy_above_hull_meV_per_atom": 65, "band_gap_eV": 2.88, "magnetic_order": "none"}, "notes_on_the_results": {"notes": ["Spin–orbit coupling doesn't change the gap in r²SCAN on this structure, and so is taken not to change HSE06's.", "The remaining notes are on the crystal's structure and ground state.", "The crystal lies 65 meV per atom above another structure of this formula, one from the Materials Project in space group I4_1/a."]}, "run_times": {"this_property": ["HSE06 single point (20 atoms, 54 k-points): 25 s on 16 vCPUs (AMD EPYC).", "r²SCAN+SOC single point with band energies (20 atoms, 54 k-points, with a search for the band edges): 2.8 min on 16 vCPUs (AMD EPYC).", "Together these used 51 vCPU-minutes.", "Of these, the runs added for a study of the band edges with spin–orbit coupling used 44 vCPU-minutes."]}}